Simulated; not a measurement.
{"formula": "BaPdF6", "space_group": "R-3", "property": "electronic permittivity and Born charges", "method": {"name": "HSE06 perturbation theory, with the ions held, on the structure from r²SCAN", "program": "dft", "known_error": "In our tests of HSE06 on 19 crystals without moments, the electronic permittivity was typically 2% from the measured one, and at worst 35% too low."}, "notes": ["The indices and the reflectance, at normal incidence, hold well below the gap and above the vibrations, and the polarisability is by Clausius and Mossotti's relation. A single permittivity is a mean over directions, and the single index and the reflectance follow from the mean electronic permittivity. The principal indices are listed lowest first, and the birefringence is their spread.", "Tensors have x along a and y in the plane of a and b, and a Born tensor is that of the atom at its site's listed position, with a row for each direction of the field.", "The structure's stability wasn't tested in HSE06.", "The remaining notes are on the crystal's structure and ground state.", "In our tests on compounds of Rh, Ir, Pd, Pt or Au with oxygen or a halogen, the gap in r²SCAN was typically 30 to 50% narrower than HSE06's, which may itself be too wide."], "values": {"electronic_permittivity": 2.53, "refractive_index": 1.59, "principal_refractive_indices": [1.583, 1.583, 1.601], "birefringence": 0.018, "reflectance_below_the_gap": 0.052, "electronic_polarisability_Å3_per_formula_unit": 10.1, "electronic_permittivity_tensor": [[2.51, 0, 0], [0, 2.51, 0], [0, 0, 2.56]], "born_charges_e": [{"site": "Ba", "mean": 2.76, "tensor": [[2.73, 0.28, 0], [-0.28, 2.73, 0], [0, 0, 2.83]]}, {"site": "Pd", "mean": 2.97, "tensor": [[2.89, -0.12, 0], [0.12, 2.89, 0], [0, 0, 3.12]]}, {"site": "F", "mean": -0.96, "tensor": [[-0.77, -0.28, -0.39], [-0.23, -1.11, -0.61], [-0.26, -0.58, -0.99]]}]}, "structure": {"cell": {"a": 5.366, "c": 15.119}, "sites": [["Ba", "3a", 0, 0, 0], ["Pd", "3b", 0, 0, 0.5], ["F", "18f", 0.0118, 0.4331, 0.0921]], "relaxed_in": "r²SCAN", "starting_structure": "a calculated one from the Alexandria database"}, "ground_state": {"method": "r²SCAN", "program": "dft", "energy_above_hull_meV_per_atom": 55, "magnetic_order": "none"}, "notes_on_the_results": {"notes": ["The remaining notes are on the crystal's structure and ground state.", "The crystal lies 55 meV per atom above another structure of this formula, one built by analogy with a form of BaNiF₆, in space group R-3m."]}, "run_times": {"this_property": ["HSE06 single point (8 atoms, 50 k-points): 6 s on 16 vCPUs (Intel Xeon).", "HSE06 DFPT permittivity and Born charges with their ground state (8 atoms, 50 k-points, further k-points of its own for the field's response): 33 s on 16 vCPUs (Intel Xeon).", "Together these used 10 vCPU-minutes."]}}